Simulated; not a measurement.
{"film": "amorphous Ga–Zn oxide (Ga:Zn = 2:1)", "defect": "one added O", "series": "Added O atoms in amorphous Ga–Zn oxide (Ga:Zn = 2:1), from site to site", "method": "Plane-wave PAW DFT in our DFT code, at the one k-point (¼, ¼, ¼) and at the film's own fixed lattice. r²SCAN found the structures, with the middle of a smooth cutoff at 330 eV in the searches and then at 540 eV. HSE06, DD-PBE0 and HISS are single points at those structures, at 510 eV. DD-PBE0 has 1/ε∞ = 0.313 of exact exchange, by the film's calculated ε∞, and HISS is a double range-separated hybrid. An even number of electrons was relaxed without spin, and then tested for a lower magnetic state in r²SCAN, but in the hybrids only at a peroxide's saddles with a narrow gap. \"HSE06, relaxed\" is no single point, but has each structure converged again in HSE06. At each charge DFT relaxed starting structures about the site. Where a first round of those gave a form of the wanted sort, with an even number of electrons, a learned potential proposed more. The lowest form of that sort was taken, which needn't be the lowest in the cell. Where hops were searched, it then settled, step by step, into any lower minimum that it reaches with its charge kept, either over less than 0.2 eV or, if that minimum is no hop away, by a way no higher than its lowest hop. The film wasn't annealed about it. At −2 the added O is an oxide ion like the rest, and is taken to be the one that is left over when all O are matched to the perfect film's sites by the least movement. At 0 two O are bonded, as a peroxide. The first starts lay within about 3.5 Å of the chosen O, and were followed wherever they relaxed to. The charge −1, which has one hole within 4.2 Å of the added O, was searched from their forms. A single hole counts as trapped if two atoms have at least 0.45 of its spin in r²SCAN, by Hirshfeld's moments. r²SCAN tends to spread a hole, and to distort the film too little about it. It may find none where a hybrid would, and the hybrids' single points may bind one too weakly. That, or a missed form, would make the correlation energy U too low. So a hole was also relaxed in HSE06 directly, with the metals pushed back from one O near the defect, and the spin set there. It began from r²SCAN's lowest minimum, or from the form with no hole, and r²SCAN's starts may include its result. In \"HSE06, relaxed\", levels and comparisons between sites take the lower of the two forms, unless that hole went over 4.2 Å away. Where it's over 0.1 eV the lower, those comparisons leave out the other methods' values that involve this charge, as a film's means always do. They leave out those values in every method where HSE06's hole didn't stay at the defect, and r²SCAN's lies over 0.2 eV above one that spread or went elsewhere. A formation energy has the Fermi level at the same method's conduction edge, counts O from ½O₂ at rest, and has Kumagai and Oba's correction for a charge's images. A level (q/q′) is the Fermi level at which those charges' lowest forms tie. Unless they say otherwise, levels are counted from the same method's conduction edge in the perfect cell, with its atoms at rest, so a positive one is in the band. The valence edge is that cell's highest filled level, and a level under it means that the holes would rather be in the band. Two charges' forms may lie at different places, and what is calculated from both then includes the energy of that move. The edges are from a 2×2×2 mesh through Γ. Electrons that spread over more than a quarter of the atoms are the band's, and give no value. Atoms' charges and spins, lengths and harmonic wavenumbers are r²SCAN's, the last with all but the defect's own atoms held. A free energy adds the ideal gases, those atoms' modes and an O₂'s spin states, less the chosen O's three modes for each O of the film that those atoms include or replace, and no other change in the film's vibrations or edges. To see whether the glass itself had relaxed, each of r²SCAN's forms was undone and relaxed, which can miss a gain. A form one hop away wasn't, and may include one. It's the end of a hop that was recorded, and others may end lower. In, Ga and Zn count as bonded to O, F or N within 2.65, 2.35 and 2.5 Å, and to Cl within 0.35 more. Two anions are bonded within 2.1 Å, or 2.3 with Cl. A metal's count of O leaves out an added O₂. Its bond to O is broken or made if it passes that length by 0.15 Å on both sides. Coordinates are in Å from the middle of the defect's anions, or from the O that has most of a lone hole, as are a form's distances to the chosen site and to other forms. The film's change leaves out any atom that is added or taken out, with its bonds.", "film's_making": "The film is modelled by 8 cubic, periodic and stoichiometric cells of 168 atoms, with no surface and no hydrogen of their own. A learned potential cooled each from a melt, at 10 K/ps from 1,900 to 700 K, at no pressure. r²SCAN relaxed the cells to zero pressure, though a cube keeps a shear stress of about 1 GPa, and aged them: it put a vacancy (neutral, and +2) or a proton at each O, or a hydride beside each metal atom, relaxed, undid that and relaxed again, and kept any form that was over 0.04 eV lower with no O–O or metal–metal bond. A wider search can still find lower ones. A sputtered or ALD film isn't made so, and its structure may differ.", "known_errors": "At 30 sites of ten such defects in three compositions, r²SCAN's search was repeated with up to twice the starts and other random shakes. Of their 55 forms, 51 kept their energy within 0.05 eV. The other four differed by 0.3 to 0.5 eV (20 to 35% of r²SCAN's mean gap), two each way, so a search can miss a lower form. In cells four times as large, relaxed again in r²SCAN at the lower cutoff and with no new search, 55 formation energies moved by 0.13 eV, and 39 levels by 0.12 (root mean squares; both about 9% of that gap). Those of charged added O, of two holes and of two trapped electrons moved by up to 0.5. At the same structures, 16 r²SCAN levels differed in VASP by 0.04 eV, and 47 formation energies by 0.08 (root mean squares; 3 and 6% of that gap). From each method's conduction edge, 27 two-electron levels of added O, and of N, F or Cl in an O's place, lay on average 0.60 eV higher in r²SCAN than in the RPA with G₀W₀'s edge, and 0.42 higher in HSE06 (20 and 14% of G₀W₀'s gap). DD-PBE0's and HISS's differed from the RPA's by 2 and 4% of it (root mean squares).", "lab_check": "No energy or level of this defect in an amorphous film was compared with a measurement, so those and their trends with composition are unchecked. We found no sound measured energy of a peroxide of In, Ga or Zn. In crystals, the enthalpies of making Li₂O₂, SrO₂ and BaO₂ from their metals' oxides and O₂ were compared with measured ones, at 298 K and with r²SCAN's harmonic modes. HSE06's were too high by 0.29 eV for each added O (a root mean square; 49% of their size), which misses our bar of 0.2 eV, DD-PBE0's by 49%, HISS's by 41% and r²SCAN's by 27%. HSE06's changes between metals were off by 17% of the measured changes, within our bar of 50%. HSE06's gap of amorphous InGaZnO₄ is 21% under measured ones, and DD-PBE0's and HISS's are 8 to 9% over.", "cell": {"atoms": "Ga48 Zn24 O96", "side_Å": 12.77, "film's_density_g/cm³": 5.08}, "site": "cell 2, site 156, an O that was chosen at random, apart from its cell's others", "cell's_gap_eV": {"r²SCAN": 1.55, "HSE06": 2.74, "DD-PBE0": 4.08, "HISS": 3.7, "HSE06, relaxed": 2.79}, "calculated_static_permittivity_in_the_correction": 10.4, "charges": [{"charge": "0", "starting_structures": "51", "it_is": "a peroxide ion", "bonds": ["O–O at 1.480 Å"], "its_anions": [{"atom": "O", "its_metals_(and_how_many_O_each_has)": "Ga at 1.86 Å (4 O), Ga at 1.92 Å (4 O)", "Bader_charge_e": -0.78}, {"atom": "O", "its_metals_(and_how_many_O_each_has)": "Ga at 2.04 Å (5 O), Zn at 2.11 Å (5 O)", "Bader_charge_e": -0.66}], "from_the_chosen_site_Å": 4.0, "film's_change": {"furthest_move": "O by 0.60 Å", "move_over_0.5_Å": "1 O", "bonds_broken": "1 Zn–O"}, "atoms_within_3.5_Å_xyz": "O 0.10 -0.68 0.27; O -0.10 0.68 -0.27; Ga -1.58 -1.49 0.25; Ga 1.98 -0.78 0.66; Ga -1.69 0.85 -1.54; Zn 1.09 -0.06 -2.38; Zn -0.61 2.49 0.69; O 2.50 0.11 -0.99; O -2.74 -0.13 -0.29; O 2.18 0.69 1.67; O -0.80 -0.25 -2.74; O -1.09 2.65 -1.40; Zn 2.58 1.94 0.09; O 1.14 3.14 0.18; O -1.39 -2.50 1.76; O -1.96 -2.64 -1.16", "its_own_atoms'_wavenumbers_cm⁻¹": [863, 687, 435, 323, 301, 159], "formation_energy_eV": {"r²SCAN": 0.98, "HSE06": 1.17, "DD-PBE0": 1.15, "HISS": 1.1, "HSE06, relaxed": 1.16}, "to_add_for_a_free_energy_eV": {"against": "0.2 bar of O₂"}}, {"charge": "−1", "starting_structures": "9, of which 7 trapped their charge on other atoms", "its_anions": [{"atom": "O", "its_metals_(and_how_many_O_each_has)": "Ga at 1.88 Å (4 O), Ga at 1.96 Å (5 O), Zn at 2.08 Å (5 O)", "Bader_charge_e": -1.03, "spin": 0.47}], "atoms_with_at_least_0.1_of_the_hole's_spin": [{"atom": "O", "its_metals_(and_how_many_O_each_has)": "Ga at 1.88 Å (4 O), Ga at 1.96 Å (5 O), Zn at 2.08 Å (5 O)", "Bader_charge_e": -1.03, "spin": 0.47, "is_the_defect's_own_atom": true}, {"atom": "O", "its_metals_(and_how_many_O_each_has)": "Ga at 1.95 Å (5 O), Ga at 2.00 Å (5 O), Ga at 2.21 Å (5 O)", "Bader_charge_e": -1.11, "spin": 0.38, "from_the_first_Å": 2.25, "is_the_defect's_own_atom": false}], "from_the_chosen_site_Å": 4.71, "film's_change": {"furthest_move": "O by 0.96 Å", "move_over_0.5_Å": "2 O", "bonds_broken": "1 Ga–O"}, "atoms_within_3.5_Å_xyz": "O 0.00 0.00 0.00; Ga 0.06 -1.88 -0.05; Ga -0.81 0.45 -1.73; Zn 0.32 1.99 0.52; O -2.04 -0.65 -0.69; O 1.80 -1.93 -0.55; O -0.09 2.21 -1.57; O 0.22 -0.60 -2.85; O -1.71 2.39 0.79; O -0.14 -2.75 1.57; O -2.09 -0.06 2.42; Zn 2.16 -0.65 -2.39; O 0.81 2.04 2.47; O -0.77 -2.99 -1.30; O 2.10 2.67 0.01; O 3.06 0.27 1.46; Ga 3.17 -1.23 0.46; Ga -2.96 1.21 1.42", "formation_energy_eV": {"r²SCAN": -0.49, "HSE06": -0.32, "DD-PBE0": -0.85, "HISS": -0.63, "HSE06, relaxed": -0.35}, "of_which_the_images'_correction_in_r²SCAN_eV": 0.13, "the_hole_as_it_relaxed_in_HSE06_directly,_with_that_method's_lengths_and_spins": {"its_anions": [{"atom": "O", "its_metals_(and_how_many_O_each_has)": "Ga at 1.88 Å (4 O), Ga at 1.96 Å (5 O), Zn at 2.10 Å (5 O)", "spin": 0.52}], "atoms_with_at_least_0.1_of_the_hole's_spin": [{"atom": "O", "its_metals_(and_how_many_O_each_has)": "Ga at 1.88 Å (4 O), Ga at 1.96 Å (5 O), Zn at 2.10 Å (5 O)", "spin": 0.52, "is_the_defect's_own_atom": true}, {"atom": "O", "its_metals_(and_how_many_O_each_has)": "Ga at 1.94 Å (5 O), Ga at 2.01 Å (5 O), Ga at 2.23 Å (5 O)", "spin": 0.39, "from_the_first_Å": 2.19, "is_the_defect's_own_atom": false}], "from_the_chosen_site_Å": 4.72, "from_the_other_charges'_forms_Å": {"0": 1.1, "−2": 0.4}, "film's_change": {"furthest_move": "O by 0.93 Å", "move_over_0.5_Å": "2 O"}, "formation_energy_eV": {"HSE06, relaxed": -0.35}}}, {"charge": "−2", "starting_structures": "39", "it_is": "an oxide ion", "its_anions": [{"atom": "O", "its_metals_(and_how_many_O_each_has)": "Ga at 1.85 Å (4 O), Ga at 1.90 Å (5 O), Zn at 1.98 Å (5 O)", "Bader_charge_e": -1.31}], "from_the_chosen_site_Å": 4.54, "film's_change": {"furthest_move": "O by 1.19 Å", "move_over_0.5_Å": "2 O", "bonds_broken": "1 Zn–O", "bonds_made": "2 Ga–O"}, "atoms_within_3.5_Å_xyz": "O 0.00 0.00 0.00; Ga -0.28 -1.82 0.11; Ga -1.11 0.38 -1.49; Zn 0.06 1.88 0.63; O -2.41 -0.77 -0.58; O 1.48 -2.20 -0.21; O -0.43 2.21 -1.46; O -0.12 -0.62 -2.75; Zn 1.78 -0.56 -2.32; Ga 2.82 -1.27 0.58; O 1.81 2.64 0.14; O -2.02 2.34 0.91; O 2.82 0.22 1.61; O -0.50 -2.76 1.72; O 0.52 2.01 2.58; O -1.06 -3.02 -1.14; O 3.27 -0.24 -1.02; O -2.41 -0.10 2.52", "its_own_atoms'_wavenumbers_cm⁻¹": [650, 506, 280], "formation_energy_eV": {"r²SCAN": -2.12, "HSE06": -2.41, "DD-PBE0": -3.56, "HISS": -3.29, "HSE06, relaxed": -2.46}, "of_which_the_images'_correction_in_r²SCAN_eV": 0.54, "to_add_for_a_free_energy_eV": {"against": "0.2 bar of O₂", "100 °C": 0.4}}], "between_the_charges'_forms_in_r²SCAN_Å": {"0 and −1": 1.1, "0 and −2": 0.8, "−1 and −2": 0.4}, "levels_from_the_conduction_edge_eV": {"(0/−2)": {"r²SCAN": -1.55, "HSE06": -1.79, "DD-PBE0": -2.36, "HISS": -2.2, "HSE06, relaxed": -1.81}, "(0/−1)": {"r²SCAN": -1.47, "HSE06": -1.49, "DD-PBE0": -2.0, "HISS": -1.73, "HSE06, relaxed": -1.5}, "(−1/−2)": {"r²SCAN": -1.63, "HSE06": -2.09, "DD-PBE0": -2.71, "HISS": -2.67, "HSE06, relaxed": -2.11}}, "those_levels_over_the_valence_edge_eV": {"(0/−2)": {"r²SCAN": 0.0, "HSE06": 0.95, "DD-PBE0": 1.73, "HISS": 1.5, "HSE06, relaxed": 0.98}, "(0/−1)": {"r²SCAN": 0.08, "HSE06": 1.25, "DD-PBE0": 2.08, "HISS": 1.97, "HSE06, relaxed": 1.28}, "(−1/−2)": {"r²SCAN": -0.08, "HSE06": 0.65, "DD-PBE0": 1.38, "HISS": 1.03, "HSE06, relaxed": 0.68}}, "correlation_energy_U,_the_second_electron's_level_less_the_first's_eV": {"r²SCAN": -0.16, "HSE06": -0.6, "DD-PBE0": -0.7, "HISS": -0.94, "HSE06, relaxed": -0.61}, "stablest_of_these_charges_at_the_conduction_edge,_before_any_hop": {"r²SCAN": "−2", "HSE06": "−2", "DD-PBE0": "−2", "HISS": "−2", "HSE06, relaxed": "−2"}, "those_methods_agree_on_it": true, "repeats": [{"method": "Exact exchange with RPA correlation in our DFT code, on r²SCAN's orbitals, with a screening cutoff of 200 eV and at the same k-point and structures. The program warns of so coarse a mesh, but in one InGaZnO₄ cell a 2×2×2 one moved a level and two barriers of vacancies or H by under 0.01 eV (about 1% of a barrier). The gap and the edge are G₀W₀'s, on r²SCAN, with a 2×2×2 mesh and a screening cutoff of 100 eV, and the images' correction is r²SCAN's.", "cell's_gap_eV": 3.44, "level_(0/−2)_from_the_conduction_edge_eV": -2.35}], "notes": ["At charge −1, r²SCAN's search also reached a form that is 0.22 eV lower, but isn't counted, as it traps its charge on other atoms.", "In r²SCAN the level (−1/−2) is under the valence edge, so that charge's holes would rather be in the band."], "note_on_the_runs": "A run of rough relaxations has up to four, with the time of all and the steps of the longest.", "run_times": ["rough r²SCAN relaxations of a search, in our DFT code, 38 runs (168 to 169 atoms): 57 to 847 s each on 4 vCPUs (AMD EPYC, Intel Xeon).", "relaxations with a learned potential, and not DFT, 2 runs (169 atoms): 7 s each on one shared H100.", "r²SCAN relaxation and single point, in our DFT code, 5 runs (168 to 169 atoms): 152 to 912 s each on 8 vCPUs (AMD EPYC, Intel Xeon).", "single points in HSE06, DD-PBE0, HISS, with the search for lower states, in our DFT code, 4 runs (169 atoms): 36 to 126 s each on one H100.", "HSE06 relaxation and single point, in our DFT code, 5 runs (169 atoms): 20 to 55 s each on one H100.", "r²SCAN force constants by finite differences, in our DFT code, 3 runs (168 to 169 atoms): 187 to 546 s each on 8 vCPUs (AMD EPYC, Intel Xeon).", "the molecule O₂ in each method, in our DFT code (2 atoms): 43 s on one H200.", "single point with r²SCAN, then GW, in our DFT code (168 atoms): 37 s on one H100.", "single point with r²SCAN, then the RPA, in our DFT code, 2 runs (169 atoms): 85 to 90 s each on one H100.", "single points in HSE06, DD-PBE0, HISS, with the search for lower states, in our DFT code (168 atoms): 1,977 s on 16 vCPUs (Intel Xeon).", "HSE06 relaxation and single point, in our DFT code (168 atoms): 327 s on 16 vCPUs (AMD EPYC).", "single points in r²SCAN, HSE06, DD-PBE0, HISS, with the search for lower states, in our DFT code (168 atoms): 2,506 s on 32 vCPUs (AMD EPYC).", "single points in HSE06, with the search for lower states, in our DFT code (168 atoms): 42 s on one H100."]}